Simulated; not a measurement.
{"subject": "A step of wet etching: the Si–N bond of Si(NH₂)(OH)₂–NH₂, attacked in water by HF₂⁻, with 3 further water molecules", "context": "The cluster is a free molecule that stands for one site of silicon nitride, with no lattice to hold it. The etchant is met in buffered and dilute HF. Clusters and etchants are crossed systematically, so this needn't be a workable etch, and one step's rate isn't a film's etch rate.", "cluster_smiles": "N[Si:1](O)(O)[NH2:2]", "etchant_smiles": "[F-:3].F", "numbered_atoms": "1 is the centre, 2 leaves it, and 3 or an atom like it attacks. Protons on N, O, S and halogens are free to move, so the names are of the starting forms.", "total_charge": -1, "method": {"search": "A learned potential (OrbMol-v2), with a correction for the solvent that we fitted to DFT, searched at random for the complexes, intermediates and saddles, with protons passing directly or by way of the other molecules. It kept only paths on which the named etchant breaks the named bond, though a water may bind the centre too, and which leave the cluster's other bonds whole. So an attack by another of the molecules, on another bond or on a capping group may be faster. Most of that search ran on a quicker network that we taught to copy the potential, which then refined the lowest. All structures are closed shells, so no path by way of radicals, or of the solid's own electrons and holes, was searched.", "structures_and_vibrations": "B3LYP-D4 in PySCF, in a C-PCM continuum of water with SMD's radii (but at least 2 Å for metals), then converged the lowest candidates, followed each saddle downhill to both its ends by relaxations in short steps, and gave the vibrations, by differences of its forces. Its basis is def2-SVP on H to F, and def2-TZVP on heavier atoms without the main groups' f functions, with diffuse functions on N, chalcogens and halogens. Every structure, vibration and energy here is from DFT or beyond. ", "energies": "Final energies are single points by PySCF, in the def2-TZVPD basis with density fitting, in SMD's continuum of water at 25 °C, with SMD18's radii for Br and I and at least 2 Å for each metal. Elements past Kr have def2's scalar-relativistic core potentials, and there is no other relativity, no spin–orbit coupling and no counterpoise correction. The second continuum is C-PCM, with 1.2 times the van der Waals radii (1.32 Å for H, and at least 2.4 Å for metals) and no surface tensions. The values in a vacuum are on the same structures. There most ions with two or more negative charges don't bind their last electrons, which only the basis holds in. CCSD(T) is a composite estimate of its basis limit in a vacuum, with ωB97M-V's solvation energy added: Hartree–Fock in quadruple zeta, MP2's correlation extrapolated from triple and quadruple zeta (both by PySCF), and Psi4's DLPNO-CCSD(T) less its local MP2 in triple zeta, with its normal cut-offs, but for a tight one on pairs and looser ones on triples. The bases are jun-cc-pV(n+d)Z for H, B to F and Al to Cl, cc-pwCVnZ for the d block, and aug-cc-pwCVnZ less its highest diffuse shell for the heavier p block, with core potentials from Cu on. The d block's outer cores and the heavier p block's d shells are correlated, and other cores are frozen. On 14 small reactions of ours, the local approximation was 0.014 eV (0.6% of their mean size) from canonical CCSD(T) on average, and at most 0.04 eV (3%), and bound every complex a little too weakly.", "charges_and_bond_orders": "Charges, Wiberg's bond orders (both in intrinsic atomic orbitals) and frontier levels are ωB97M-V's in SMD. Atoms are numbered by their lines in that point's own structure, and angles are in degrees.", "free_energies": "A free energy adds to each method's energy the zero-point and thermal terms of a rigid rotor and harmonic oscillator, with Grimme's free-rotor entropy for soft modes, at 1 mol/L. Each state is the lowest arrangement that was found for it, with no symmetry number or entropy of conformers, so values are for one bond. Changes of conformer and of hydrogen bonds, the moves of protons away from an intermediate's centre or within the reactants' and products' complexes, and a metal's uptake of water are all taken to be fast.", "barriers_and_rates": "The barrier is the largest rise in free energy along the path, from the separate reactants, their complex, or any intermediate that is reached before that rise's top. B3LYP-D4, with estimated thermal terms, judges which minima off the path are so reached. But where such a minimum seemed deep enough to raise the barrier, and its way in lay within about 30 kJ/mol of that top, ωB97M-V at 25 °C settles it for all methods. Every method's barrier is along the path that is lowest by ωB97M-V, which needn't be its own lowest. Rates are Eyring's, with no tunnelling or recrossing. The continuum is that of pure water at 25 °C at every temperature, which is a rough stand-in for a hot or concentrated bath, and its own entropy is counted in the energy. Bringing molecules together costs a gas's entropy here, so a barrier from the separate reactants probably grows too fast with temperature, by roughly 15 kJ/mol in 100 K, and these rates give no reliable activation energy."}, "known_errors": "These calculations missed their check against measurements, in every method. On 31 measured rates of molecules in water, ωB97M-V's barriers are 13 kJ/mol (17%) off on average, which is over a hundredfold in rate. It orders 49 of 53 clearly different pairs of molecules' rates rightly, but its differences are about as far off as the measured ones are large. Against 19 etch rates of Si, Ge and their compounds, each taken as one site's barrier, it's 27 kJ/mol (30%) off, and orders only 16 of 21 clear pairs rightly, so it doesn't predict selectivities. Its 22 activation energies are 30 kJ/mol (51%) too low on average. No molecule tested an oxidation, fluoride's attack on Si, or any bond of Si or Ge but Si–O, and nothing tested HfO₂, ZrO₂, a low-k film or any III–V compound but AlN. For Si–N bonds, ωB97M-V's barriers are 38 kJ/mol (40%) too low on average against six etch rates of silicon nitride, and they wrongly make it faster than silica in dilute HF. In our own tests, three new searches in place of the one, with an earlier and less thorough way of following them up, moved 102 barriers by 4 kJ/mol (6%) on average, 13 of them by over 10, and by at most 26. Converging and vibrating the structures again in a triple-zeta basis on every atom moved 21 smaller cases' barriers by 1.2 kJ/mol (1.4%) on average, and by at most 4. The forces leave out the grid's response. Adding it, on a finer grid, moved 34 structures' free energies by 0.3 kJ/mol on average (0.4% of a typical barrier), and by at most 3.", "separate_reactants": {"about": "The zero of every level is the cluster alone at 1 mol/L, and the etchant together with its waters at 1 mol/L, each in the continuum. The etchant's waters are arranged as in a further search, for forms with fewer hydrogen bonds, whose softer vibrations lower the free energy. ", "cluster": {"centre": "Si2", "centre's_charge": 1.85, "centre's_neighbours": [{"atoms": "Si2–N3", "group": "NH₂, which leaves", "length_ang": 1.702, "bond_order": 0.83, "charge": -1.07, "hydrogen_bonds_accepted": 0}, {"atoms": "Si2–N1", "group": "NH₂", "length_ang": 1.699, "bond_order": 0.83, "charge": -1.06, "hydrogen_bonds_accepted": 0, "angle_from_the_leaving_atom": 107}, {"atoms": "Si2–O4", "group": "OH", "length_ang": 1.661, "bond_order": 0.71, "charge": -0.93, "hydrogen_bonds_accepted": 0, "angle_from_the_leaving_atom": 106}, {"atoms": "Si2–O5", "group": "OH", "length_ang": 1.656, "bond_order": 0.71, "charge": -0.93, "hydrogen_bonds_accepted": 0, "angle_from_the_leaving_atom": 119}], "highest_filled_eV": -9.861, "lowest_empty_eV": 0.706}, "etchant_with_its_waters": {"molecules": "HF₂⁻ + 3 H₂O", "highest_filled_eV": -11.33, "imaginary_modes_counted_as_real_per_cm": ["52i"]}}, "mechanism": "associative: the centre takes a new group, and the bond breaks afterwards", "lowest_path_found": [{"point": "the reactants' complex", "molecules": "SiH₇N₂O₂⁺ + 2 F⁻ + 3 H₂O", "free_energy_at_25_C_kJ_per_mol": {"ωB97M-V": 15.3, "PBE0-D3(BJ)": 3.2, "r²SCAN-D4": -4.6, "LC-ωPBE-D3(BJ)": 13.7, "CCSD(T)": 23.6, "ωB97M-V in C-PCM": 16.0}, "energy_without_thermal_terms_by_ωB97M-V_kJ_per_mol": -69.6, "centre": "Si2", "centre's_charge": 1.88, "centre's_neighbours": [{"atoms": "Si2–N5", "group": "NH₃, which leaves", "length_ang": 1.854, "bond_order": 0.51, "charge": -0.82, "hydrogen_bonds_accepted": 0}, {"atoms": "Si2–N1", "group": "NH₂", "length_ang": 1.685, "bond_order": 0.86, "charge": -1.06, "hydrogen_bonds_accepted": 0, "angle_from_the_leaving_atom": 110}, {"atoms": "Si2–O3", "group": "OH", "length_ang": 1.608, "bond_order": 0.83, "charge": -0.96, "hydrogen_bonds_accepted": 0, "angle_from_the_leaving_atom": 104}, {"atoms": "Si2–O4", "group": "OH", "length_ang": 1.611, "bond_order": 0.83, "charge": -0.96, "hydrogen_bonds_accepted": 0, "angle_from_the_leaving_atom": 103}]}, {"point": "saddle 1", "what": "Between the two ends of its descents, Si2–F7 forms.", "unstable_mode_per_cm": "128i", "that_mode_mostly_changes": ["Si2–F7"], "free_energy_at_25_C_kJ_per_mol": {"ωB97M-V": 47.9, "PBE0-D3(BJ)": 46.8, "r²SCAN-D4": 35.6, "LC-ωPBE-D3(BJ)": 51.1, "CCSD(T)": 57.1, "ωB97M-V in C-PCM": 56.7}, "energy_without_thermal_terms_by_ωB97M-V_kJ_per_mol": -41.7, "centre": "Si2", "centre's_charge": 1.87, "centre's_neighbours": [{"atoms": "Si2–N5", "group": "NH₂, which leaves", "length_ang": 1.701, "bond_order": 0.83, "charge": -1.02, "hydrogen_bonds_accepted": 1}, {"atoms": "Si2–N1", "group": "NH₃", "length_ang": 1.827, "bond_order": 0.57, "charge": -0.81, "hydrogen_bonds_accepted": 0, "angle_from_the_leaving_atom": 113}, {"atoms": "Si2–O3", "group": "OH", "length_ang": 1.653, "bond_order": 0.73, "charge": -0.92, "hydrogen_bonds_accepted": 0, "angle_from_the_leaving_atom": 101}, {"atoms": "Si2–O4", "group": "OH", "length_ang": 1.642, "bond_order": 0.77, "charge": -0.91, "hydrogen_bonds_accepted": 0, "angle_from_the_leaving_atom": 125}, {"atoms": "Si2–F7", "group": "F", "length_ang": 2.429, "bond_order": 0.14, "charge": -0.7, "hydrogen_bonds_accepted": 2, "angle_from_the_leaving_atom": 79}]}, {"point": "intermediate 1", "what": "an adduct", "molecules": "SiH₇N₂O₂F + F⁻ + 3 H₂O", "energy_without_thermal_terms_by_ωB97M-V_kJ_per_mol": -113.7, "note": "It's the same molecule as intermediate 2, but for its conformer and any protons away from the centre, with a like group named as the one that leaves. So no saddle need be crossed between them.", "centre": "Si2", "centre's_charge": 1.85, "centre's_neighbours": [{"atoms": "Si2–N5", "group": "NH₂, which leaves", "length_ang": 1.749, "bond_order": 0.73, "charge": -1.02, "hydrogen_bonds_accepted": 1}, {"atoms": "Si2–N1", "group": "NH₃", "length_ang": 1.987, "bond_order": 0.41, "charge": -0.78, "hydrogen_bonds_accepted": 0, "angle_from_the_leaving_atom": 88}, {"atoms": "Si2–O3", "group": "OH", "length_ang": 1.657, "bond_order": 0.74, "charge": -0.96, "hydrogen_bonds_accepted": 0, "angle_from_the_leaving_atom": 119}, {"atoms": "Si2–O4", "group": "OH", "length_ang": 1.684, "bond_order": 0.69, "charge": -0.93, "hydrogen_bonds_accepted": 0, "angle_from_the_leaving_atom": 122}, {"atoms": "Si2–F7", "group": "F", "length_ang": 1.716, "bond_order": 0.49, "charge": -0.66, "hydrogen_bonds_accepted": 0, "angle_from_the_leaving_atom": 91}]}, {"point": "intermediate 2", "what": "an adduct", "molecules": "SiH₇N₂O₂F + F⁻ + 3 H₂O", "free_energy_at_25_C_kJ_per_mol": {"ωB97M-V": -27.6, "PBE0-D3(BJ)": -25.4, "r²SCAN-D4": -36.9, "LC-ωPBE-D3(BJ)": -22.9, "CCSD(T)": -25.7}, "energy_without_thermal_terms_by_ωB97M-V_kJ_per_mol": -112.2, "note": "It's the same molecule as intermediate 1, but for its conformer and any protons away from the centre, with a like group named as the one that leaves. So no saddle need be crossed between them.", "centre": "Si2", "centre's_charge": 1.86, "centre's_neighbours": [{"atoms": "Si2–N5", "group": "NH₃, which leaves", "length_ang": 1.989, "bond_order": 0.4, "charge": -0.77, "hydrogen_bonds_accepted": 0}, {"atoms": "Si2–N1", "group": "NH₂", "length_ang": 1.736, "bond_order": 0.76, "charge": -1.03, "hydrogen_bonds_accepted": 1, "angle_from_the_leaving_atom": 89}, {"atoms": "Si2–O3", "group": "OH", "length_ang": 1.658, "bond_order": 0.73, "charge": -0.96, "hydrogen_bonds_accepted": 0, "angle_from_the_leaving_atom": 87}, {"atoms": "Si2–O4", "group": "OH", "length_ang": 1.678, "bond_order": 0.7, "charge": -0.93, "hydrogen_bonds_accepted": 0, "angle_from_the_leaving_atom": 85}, {"atoms": "Si2–F6", "group": "F", "length_ang": 1.731, "bond_order": 0.48, "charge": -0.63, "hydrogen_bonds_accepted": 1, "angle_from_the_leaving_atom": 177}], "imaginary_modes_counted_as_real_per_cm": ["9i"]}, {"point": "saddle 2", "what": "Between the two ends of its descents, Si2–N5 breaks.", "unstable_mode_per_cm": "87i", "that_mode_mostly_changes": ["Si2–N5"], "free_energy_at_25_C_kJ_per_mol": {"ωB97M-V": -11.2, "PBE0-D3(BJ)": -7.7, "r²SCAN-D4": -20.5, "LC-ωPBE-D3(BJ)": -0.3, "CCSD(T)": -8.4, "ωB97M-V in C-PCM": -9.9}, "energy_without_thermal_terms_by_ωB97M-V_kJ_per_mol": -92.5, "centre": "Si2", "centre's_charge": 1.92, "centre's_neighbours": [{"atoms": "Si2–N5", "group": "NH₃, which leaves", "length_ang": 2.741, "bond_order": 0.12, "charge": -0.85, "hydrogen_bonds_accepted": 0}, {"atoms": "Si2–N1", "group": "NH₂", "length_ang": 1.716, "bond_order": 0.78, "charge": -1.04, "hydrogen_bonds_accepted": 1, "angle_from_the_leaving_atom": 79}, {"atoms": "Si2–O3", "group": "OH", "length_ang": 1.646, "bond_order": 0.74, "charge": -0.92, "hydrogen_bonds_accepted": 0, "angle_from_the_leaving_atom": 80}, {"atoms": "Si2–O4", "group": "OH", "length_ang": 1.628, "bond_order": 0.77, "charge": -0.93, "hydrogen_bonds_accepted": 1, "angle_from_the_leaving_atom": 80}, {"atoms": "Si2–F6", "group": "F", "length_ang": 1.636, "bond_order": 0.58, "charge": -0.61, "hydrogen_bonds_accepted": 0, "angle_from_the_leaving_atom": 178}]}, {"point": "the products' complex", "molecules": "SiH₆NO₃F + NH₃ + F⁻ + 2 H₂O", "free_energy_at_25_C_kJ_per_mol": {"ωB97M-V": -50.1, "PBE0-D3(BJ)": -47.8, "r²SCAN-D4": -63.3, "LC-ωPBE-D3(BJ)": -44.8, "CCSD(T)": -48.0, "ωB97M-V in C-PCM": -48.3}, "energy_without_thermal_terms_by_ωB97M-V_kJ_per_mol": -142.3, "centre": "Si2", "centre's_charge": 1.89, "centre's_neighbours": [{"atoms": "Si2–N5", "group": "NH₃, which leaves", "length_ang": 3.861, "bond_order": 0, "charge": -0.83, "hydrogen_bonds_accepted": 1}, {"atoms": "Si2–N1", "group": "NH₃", "length_ang": 1.965, "bond_order": 0.43, "charge": -0.79, "hydrogen_bonds_accepted": 0}, {"atoms": "Si2–O3", "group": "OH", "length_ang": 1.656, "bond_order": 0.73, "charge": -0.93, "hydrogen_bonds_accepted": 1}, {"atoms": "Si2–O4", "group": "OH", "length_ang": 1.677, "bond_order": 0.7, "charge": -0.93, "hydrogen_bonds_accepted": 0}, {"atoms": "Si2–F7", "group": "F", "length_ang": 1.708, "bond_order": 0.5, "charge": -0.65, "hydrogen_bonds_accepted": 0}, {"atoms": "Si2–O9", "group": "OH", "length_ang": 1.682, "bond_order": 0.68, "charge": -0.91, "hydrogen_bonds_accepted": 1}]}], "barrier": {"at_25_C_kJ_per_mol": {"ωB97M-V": 47.9, "PBE0-D3(BJ)": 46.8, "r²SCAN-D4": 40.2, "LC-ωPBE-D3(BJ)": 51.1, "CCSD(T)": 57.1, "ωB97M-V in C-PCM": 56.7}, "range_over_the_methods_kJ_per_mol": 16.9, "that_range_as_percent_of_ωB97M-V's_barrier": 35, "by_ωB97M-V_it_runs": "from the separate reactants to saddle 1", "its_parts_by_ωB97M-V_kJ_per_mol": {"energy_in_a_vacuum": -28.2, "the_continuum": -13.5, "zero_point_energy": 25.6, "thermal_enthalpy": -8.8, "minus_T_times_entropy": 72.8}, "the_same_rise_by_the_structures'_B3LYP-D4_kJ_per_mol": 47.4}, "rates": [{"celsius": 25, "barrier_by_ωB97M-V_kJ_per_mol": 47.9, "log10_of_the_rate_per_second_with_1_mol_per_L_of_etchant": {"ωB97M-V": 4.4, "PBE0-D3(BJ)": 4.6, "r²SCAN-D4": 5.8, "LC-ωPBE-D3(BJ)": 3.8, "CCSD(T)": 2.8, "ωB97M-V in C-PCM": 2.9}, "log10_of_the_dilute_rate_constant_from_the_separate_reactants_by_ωB97M-V_L_per_mol_s": 4.4}, {"celsius": 80, "barrier_by_ωB97M-V_kJ_per_mol": 60.8, "log10_of_the_rate_per_second_with_1_mol_per_L_of_etchant": {"ωB97M-V": 3.9, "PBE0-D3(BJ)": 4.0, "r²SCAN-D4": 5.7, "LC-ωPBE-D3(BJ)": 3.4, "CCSD(T)": 2.5, "ωB97M-V in C-PCM": 2.6}}], "another_path": {"mechanism": "associative: the centre takes a new group, and the bond breaks afterwards", "points": ["the reactants' complex", {"point": "saddle 3", "what": "Between the two ends of its descents, Si2–F6 forms.", "unstable_mode_per_cm": "117i", "that_mode_mostly_changes": ["Si2–F6"], "free_energy_at_25_C_kJ_per_mol": {"ωB97M-V": 53.5, "PBE0-D3(BJ)": 49.3, "r²SCAN-D4": 38.7, "LC-ωPBE-D3(BJ)": 55.5, "CCSD(T)": 64.3, "ωB97M-V in C-PCM": 57.4}, "energy_without_thermal_terms_by_ωB97M-V_kJ_per_mol": -39.0, "centre": "Si2", "centre's_charge": 1.87, "centre's_neighbours": [{"atoms": "Si2–N5", "group": "NH₃, which leaves", "length_ang": 1.847, "bond_order": 0.54, "charge": -0.8, "hydrogen_bonds_accepted": 0}, {"atoms": "Si2–N1", "group": "NH₂", "length_ang": 1.712, "bond_order": 0.8, "charge": -1.03, "hydrogen_bonds_accepted": 1, "angle_from_the_leaving_atom": 101}, {"atoms": "Si2–O3", "group": "OH", "length_ang": 1.616, "bond_order": 0.81, "charge": -0.95, "hydrogen_bonds_accepted": 0, "angle_from_the_leaving_atom": 103}, {"atoms": "Si2–O4", "group": "OH", "length_ang": 1.635, "bond_order": 0.78, "charge": -0.93, "hydrogen_bonds_accepted": 0, "angle_from_the_leaving_atom": 101}, {"atoms": "Si2–F6", "group": "F", "length_ang": 2.6, "bond_order": 0.1, "charge": -0.77, "hydrogen_bonds_accepted": 2, "angle_from_the_leaving_atom": 167}]}, "intermediate 2", "saddle 2", "the products' complex"], "barrier_at_25_C_kJ_per_mol": {"ωB97M-V": 53.5, "PBE0-D3(BJ)": 49.3, "r²SCAN-D4": 43.3, "LC-ωPBE-D3(BJ)": 55.5, "CCSD(T)": 64.3, "ωB97M-V in C-PCM": 57.4}}, "net_reaction": {"about": "That bond's reaction with the neutral reagent, between separate molecules in the continuum with no explicit water, each at 1 mol/L but for water, which is pure. Against eight measured equilibria, ωB97M-V's net reactions are 28 kJ/mol (109%) too favourable for the four in which HF replaces a borate's OH, and 6 (47%) off on average for the rest. Against the NBS tables (Wagman et al., J. Phys. Chem. Ref. Data 11, Suppl. 2, 1982), ωB97M-V in SMD hydrates a lone HF 14 kJ/mol (43%) too weakly, and a water 4 kJ/mol (16%) too strongly, which by itself makes the side with HF too high.", "smiles": "F + N[Si](N)(O)O >> N + N[Si](O)(O)F", "free_energy_at_25_C_kJ_per_mol": {"ωB97M-V": -86.0, "PBE0-D3(BJ)": -82.2, "r²SCAN-D4": -90.5, "LC-ωPBE-D3(BJ)": -82.2, "CCSD(T)": -85.8, "ωB97M-V in C-PCM": -88.7}, "energy_without_thermal_terms_by_ωB97M-V_kJ_per_mol": -83.3}, "other_saddles_or_held_points": {"about": "These are the structures' own B3LYP-D4 energies, with no thermal terms, above the reactants' complex. None is on the paths above.", "list": [{"between": ["an adduct", "an adduct"], "is_a_saddle": true, "energy_kJ_per_mol": 10.7, "changing_bonds_ang": ["O–H 1.15", "O–H 1.28"]}, {"between": ["the products' complex", "an adduct"], "is_a_saddle": true, "energy_kJ_per_mol": 24.2, "changing_bonds_ang": ["Si–N 2.99"]}, {"between": ["intermediate 1", "an adduct"], "is_a_saddle": true, "energy_kJ_per_mol": 32.4, "changing_bonds_ang": ["N–H 1.30", "O–H 1.22"]}, {"between": ["an adduct", "an adduct"], "is_a_saddle": true, "energy_kJ_per_mol": 47.3, "changing_bonds_ang": ["N–H 1.49", "O–H 1.09"]}, {"between": ["intermediate 1", "an adduct"], "is_a_saddle": true, "energy_kJ_per_mol": 70.5, "changing_bonds_ang": ["O–H 2.10", "F–H 1.01", "O–H 1.43"]}, {"between": ["the reactants' complex", "an adduct"], "is_a_saddle": true, "energy_kJ_per_mol": 73.1, "changing_bonds_ang": ["Si–F 2.22"]}, {"between": ["an adduct", "an adduct"], "is_a_saddle": true, "energy_kJ_per_mol": 103.4, "changing_bonds_ang": ["N–H 2.43", "F–H 0.94"]}]}, "starts_in_the_search": 8986, "series": ["Si–NH₂, with NH₂ or OH on the centre, in which what changes is the number of OH groups on the centre", "Si(NH₂)(OH)₂–NH₂ with each etchant"], "structures_ang": {"the separate cluster": ["N -1.105 -0.636 -1.033", "Si 0.102 0.155 -0.137", "N -0.211 -0.137 1.510", "O 1.692 -0.255 -0.388", "O 0.032 1.710 -0.703", "H -1.386 -1.586 -0.805", "H -1.252 -0.430 -2.019", "H -1.145 -0.020 1.897", "H 0.505 0.013 2.217", "H 1.991 -1.107 -0.038", "H 0.778 2.294 -0.502"], "the reactants' complex": ["N -3.345 -0.051 -0.881", "Si -1.743 -0.120 -0.364", "O -0.885 -0.985 -1.414", "O -1.688 -0.488 1.203", "N -0.979 1.568 -0.437", "F 0.384 -0.266 2.545", "F 1.441 -1.749 -1.111", "O 1.615 -2.383 1.485", "O 1.422 1.555 0.971", "O 3.087 0.216 -0.795", "H -4.080 0.354 -0.306", "H -3.592 -0.061 -1.868", "H 0.089 -1.285 -1.273", "H -0.836 -0.393 1.768", "H -1.564 2.276 0.023", "H -0.839 1.891 -1.402", "H 1.560 -2.184 0.521", "H 3.161 0.694 -1.634", "H 1.175 -1.610 1.915", "H 1.120 0.864 1.618", "H 2.060 1.099 0.372", "H 2.471 -0.549 -0.981", "H -0.036 1.605 0.044"], "saddle 1": ["N 0.304 0.740 -0.985", "Si 1.405 -0.462 -0.159", "O 2.211 -1.132 -1.437", "O 2.572 0.365 0.648", "N 0.580 -1.819 0.451", "F -2.228 0.135 -1.286", "F 0.220 0.537 1.712", "O -2.408 0.220 1.367", "O -1.684 -2.433 -1.316", "O 0.080 3.015 0.983", "H 0.642 0.944 -1.933", "H 0.265 1.643 -0.481", "H 2.896 -0.608 -1.878", "H 2.210 0.795 1.443", "H 1.063 -2.713 0.369", "H 0.128 -1.726 1.357", "H -0.719 0.434 -1.099", "H -1.445 0.319 1.563", "H -1.988 -1.491 -1.376", "H -0.907 -2.349 -0.720", "H -2.432 0.187 0.379", "H 0.088 2.113 1.405", "H -0.849 3.289 0.992"], "intermediate 1": ["N 1.218 -0.030 -0.361", "Si 0.326 -0.412 1.373", "O -0.817 0.756 1.099", "O 1.791 0.047 2.064", "N 0.025 -2.038 0.803", "F -0.972 2.198 -1.053", "F -0.364 -0.778 2.900", "O -2.243 -1.912 -0.846", "O 1.482 2.955 -0.827", "O -1.053 0.023 -2.527", "H 2.057 -0.603 -0.490", "H 1.518 0.954 -0.429", "H -0.839 1.288 0.258", "H 1.793 -0.024 3.029", "H -0.177 -2.735 1.518", "H 0.648 -2.446 0.107", "H 0.607 -0.199 -1.172", "H -2.972 -1.531 -0.334", "H 1.550 3.462 -0.004", "H 0.508 2.745 -0.923", "H -1.479 -1.964 -0.205", "H -1.533 -0.627 -1.968", "H -1.076 0.871 -2.011"], "intermediate 2": ["N -1.621 1.342 0.152", "Si -1.231 -0.017 -0.855", "O 0.349 -0.511 -0.953", "O -2.300 -0.740 -1.927", "N -0.838 1.230 -2.353", "F -1.664 -1.114 0.412", "F 1.752 -0.838 1.245", "O 0.828 1.635 1.742", "O -0.164 -2.086 2.550", "O 4.225 -1.469 0.730", "H -2.239 1.177 0.944", "H -1.813 2.256 -0.253", "H 0.828 -0.728 -0.111", "H -2.778 -1.492 -1.547", "H -1.662 1.738 -2.689", "H -0.462 0.720 -3.158", "H 1.226 0.742 1.606", "H 3.283 -1.208 0.922", "H 0.003 1.604 1.203", "H 0.633 -1.662 2.142", "H -0.861 -1.841 1.914", "H 4.638 -0.666 0.382", "H -0.134 1.929 -2.099"], "saddle 2": ["N -2.419 0.664 -0.266", "Si -1.499 0.252 1.123", "O -1.015 1.440 2.156", "O -0.417 -0.952 0.958", "N 0.394 1.496 -0.420", "F -2.638 -0.441 2.069", "F 0.711 -1.415 -1.251", "O 2.195 -0.508 2.036", "O -1.669 -1.160 -2.412", "O 3.169 -0.964 -0.569", "H -2.142 1.490 -0.791", "H -3.432 0.660 -0.140", "H -0.313 2.003 1.797", "H 0.020 -1.141 0.062", "H 0.163 2.302 -1.006", "H 0.598 0.711 -1.044", "H 1.273 1.721 0.051", "H 1.251 -0.639 1.812", "H 2.645 -0.661 1.175", "H -2.040 -0.568 -1.718", "H -0.751 -1.316 -2.082", "H 2.247 -1.180 -0.887", "H 3.668 -1.790 -0.651"], "the products' complex": ["N -1.719 0.146 1.102", "Si -0.417 1.298 0.186", "O 0.731 0.157 0.536", "O -0.828 2.466 1.317", "N 3.279 0.333 -0.380", "F -1.943 -2.348 -0.097", "F 0.694 2.336 -0.595", "O 0.386 -2.551 1.096", "O -1.304 1.194 -1.239", "O -0.923 -1.556 -2.356", "H -1.419 -0.033 2.064", "H -1.839 -0.788 0.648", "H 1.667 0.291 0.178", "H -0.357 3.303 1.195", "H 3.848 -0.454 -0.061", "H 3.763 1.184 -0.084", "H -2.646 0.575 1.170", "H -0.507 -2.602 0.663", "H 0.612 -1.604 0.964", "H 3.312 0.322 -1.403", "H -2.194 0.819 -1.185", "H -1.324 -1.892 -1.504", "H -0.874 -0.595 -2.214"], "saddle 3": ["N -0.998 0.499 0.899", "Si -0.977 0.077 -0.760", "O 0.178 -0.951 -1.230", "O -2.383 -0.185 -1.553", "N -0.451 1.678 -1.514", "F -2.249 -1.960 0.237", "F 2.511 -0.596 -0.356", "O 1.383 -0.705 2.038", "O 2.217 1.960 -0.661", "O -0.347 -3.008 1.674", "H -1.617 -0.072 1.474", "H -1.104 1.484 1.143", "H 1.126 -0.844 -0.881", "H -2.768 -0.978 -1.102", "H -1.055 2.473 -1.269", "H -0.435 1.630 -2.540", "H 1.925 -0.712 1.210", "H -1.072 -2.607 1.117", "H 0.593 -0.185 1.761", "H 2.292 2.372 0.212", "H 2.412 0.990 -0.512", "H 0.288 -2.277 1.819", "H 0.529 1.916 -1.209"]}, "run_times": ["search by a learned potential (OrbMol-v2) plus a model of solvation, 4 runs (11 to 23 atoms): 59 to 1,648 s each on 16 vCPUs (AMD EPYC, Intel Xeon).", "convergence of saddles, with the descents to their ends, by B3LYP-D4 in C-PCM water, in PySCF, 10 runs (23 atoms): 184 to 574 s each on 8 vCPUs (AMD EPYC, Intel Xeon).", "relaxation of the lowest candidates by B3LYP-D4 in C-PCM water, in PySCF, 4 runs (23 atoms): 147 to 359 s each on 8 vCPUs (AMD EPYC, Intel Xeon).", "vibrations by B3LYP-D4 in C-PCM water, in PySCF, 7 runs (23 atoms): 316 to 563 s each on 16 vCPUs (AMD EPYC, Intel Xeon).", "def2-TZVPD single points in PySCF, in four functionals in SMD water, and in ωB97M-V also in C-PCM and a vacuum, 15 runs (2 to 23 atoms): 11 to 697 s each on 4 vCPUs (AMD EPYC, Intel Xeon).", "relaxation of the lowest candidates by B3LYP-D4 in C-PCM water, in PySCF, 8 runs (2 to 12 atoms): 12 to 130 s each on 4 vCPUs (AMD EPYC, Intel Xeon).", "vibrations by B3LYP-D4 in C-PCM water, in PySCF, 7 runs (2 to 12 atoms): 7 to 189 s each on 4 vCPUs (AMD EPYC, Intel Xeon).", "search by a learned potential (OrbMol-v2) plus a model of solvation, 3 runs (2 to 9 atoms): 11 to 216 s each on 4 vCPUs (AMD EPYC)."]}